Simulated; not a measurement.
{"formula": "SnO2", "space_group": "P4_2/mnm", "property": "point defect", "of": {"defect": "interstitial Li"}, "method": {"name": "HSE06 supercell at one k-point, with the atoms relaxed from where r²SCAN left them after a search in PBEsol, and corrected for its size, with r²SCAN's changes of energy in a larger supercell of 144 atoms", "program": "VASP 6.6.1, with our DFT code for the band gap and the permittivities, and pydefect 0.10.1 for the correction", "known_error": "This sort of defect wasn't checked systematically, but donors' levels deeper than 0.1 eV were 0.3 eV from measured ones on average, and anion vacancies' 0.5 eV; those tests had no larger supercell and no relaxation in the hybrid."}, "notes": ["Charges from +1 to −1 were calculated, in a supercell of 72 atoms whose images lie 9.5 Å apart. There, at one mean-value k-point, away from Γ, VASP relaxed seven defect structures with PBEsol, and then, with r²SCAN, the best at each charge that the defect held. A relaxation stops, often at its first step in the second functional, once it is predicted to gain under 4 meV more in the first or 8 meV in the second, and that gain is counted. One that runs out of steps may have up to 50 meV left. The size correction (after Kumagai and Oba) uses a static permittivity of 9.6 to 11.9 by axis.", "Only the nearest neighbours are listed, so longer bonds may be left out.", "The remaining notes are on the crystal's structure and ground state.", "The gap of an oxide of Zn, Cd, In or tetravalent Sn in r²SCAN is often half the real one."], "caution": "Some of these results are doubtful; see the notes after them.", "structure": {"cell": {"a": 4.76, "c": 3.201}, "sites": [["Sn", "2a", 0, 0, 0], ["O", "4f", 0.3059, 0.3059, 0]], "relaxed_in": "r²SCAN", "starting_structure": "a measured one from the Crystallography Open Database"}, "values": {"host_band_gap_eV": 2.84, "stable_charges": [1, 0], "transition_levels": [{"charges": "+1/0", "above_valence_band_eV": 2.81, "below_conduction_band_eV": 0.03, "kind": "shallow donor"}]}, "ground_state": {"method": "r²SCAN", "program": "our DFT code", "energy_above_hull_meV_per_atom": 0, "magnetic_order": "none"}, "notes_on_the_results": {"notes": ["VASP then relaxed the perfect cell and two of the defect's structures in HSE06, on the same lattice. The perfect cell's atoms hardly moved. The valence-band top is the perfect cell's highest level, moved by r²SCAN's step from its k-point to the true top, and the gap of 2.8 eV is HSE06's by our DFT code. These values leave out spin–orbit coupling, which hardly changes the ground state's gap.", "With r²SCAN, VASP also relaxed the states that are stable or nearly so in a larger supercell, of 144 atoms whose images lie 13.5 Å apart, and corrected them likewise. That changed their energies by 0.00 eV at +1. HSE06 wasn't run in that cell, and its energies at those charges are given the same changes.", "As the Fermi level rises through the gap, the defect's charge goes from +1 to 0. (+1/0) is shallow: no deeper state of its electron was found, and a hydrogen-like model with a calculated band mass of 0.22 free-electron masses binds it by roughly 0.025 eV. No negative state was found to be stable in the gap.", "Counting from the valence-band top, the study from r²SCAN's energies, in the same gap, has (+1/0) shallow, about 0.025 eV from the conduction-band bottom by a hydrogen-like model.", "At a charge of +1, it has 4 O at 1.86 Å.", "In HSE06 some of the charge is in a band at a charge of 0, so that state is left out.", "The defect's own relaxation in HSE06 gained 0.01 eV at +1.", "These further numbers aren't settled. A state at a charge of 0 isn't counted, since some of the charge is in a band. If it is counted, then by HSE06's own states, at +1 and 0, (+1/0) lies 0.68 eV inside the conduction band. The energy of so spread an electron depends on the cell. At its one k-point, the perfect crystal's lowest empty level lies 1.02 eV above the conduction-band bottom, and the electron gains up to 0.15 eV by exchange with itself.", "A shallow level's depth isn't the hybrid's own, since the model takes its mass and permittivity from the study in r²SCAN. HSE06 often makes so wide a gap too narrow, by a few tenths of an eV or, in the widest, by over 2 eV, so levels may lie further from one edge or both than is given, and one just inside the true gap may be missed."]}, "run_times": {"this_property": ["Our DFT code, r²SCAN single point (6 atoms, 175 k-points): 2 s on 4 vCPUs (AMD EPYC).", "Our DFT code, HSE06 single point (6 atoms, 175 k-points): 9 s on 16 vCPUs (AMD EPYC).", "Our DFT code, r²SCAN single point with band energies (6 atoms, 250 k-points, bands at 4 k-points): 5 s on 4 vCPUs (AMD EPYC).", "Our DFT code, r²SCAN DFPT Γ-point phonons, permittivity and Born charges with their ground state (6 atoms, 192 k-points, further k-points of its own for the field's response): 4 s on one H100 GPU.", "pydefect, finite-size charge corrections, 9 runs: 2 to 3 s each on 4 vCPUs (AMD EPYC), summing to 20 s.", "Its runs, timed or not, include those on the perfect crystal, and the semilocal search for the defect's structures."]}}